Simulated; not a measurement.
{"formula": "Cs3NaZn2F8", "space_group": "P-3m1", "property": "effective masses", "method": {"name": "r²SCAN without spin–orbit coupling or phonons, as the bare bands' conductivity masses, averaged over each edge's carriers at 300 K", "program": "The DFT code and BoltzTraP2 26.3.1", "known_error": "We have no test on bands as narrow as its holes', whose masses depend strongly on the functional, and whose real carriers often hop as small polarons, while in our tests the electrons' masses of 12 semiconductors were 8% off HSE06's."}, "notes": ["A carrier's mass is the harmonic mean over directions.", "The distance to the next band is the least at one k-point, among the states within 0.1 eV of the edge.", "The remaining notes are on the crystal's structure and ground state.", "The gap of a halide in r²SCAN is typically 25 to 35% too narrow, by our tests."], "caution": "Some of these results are doubtful; see the notes after them.", "values": {"electron_mass_mₑ": 0.54, "electron_masses_by_direction_mₑ": {"in the ab plane": 0.55, "along c": 0.52}, "electron_density_of_states_mass_mₑ": 0.53, "effective_density_of_conduction_states_at_300_K_per_cm3": 9.8e+18, "conduction_bottom_at": "Γ", "distance_to_the_next_conduction_band_eV": 1.62, "hole_mass_mₑ": 17, "hole_masses_by_direction_mₑ": {"in the ab plane": 18, "along c": 15}, "hole_density_of_states_mass_mₑ": 26, "effective_density_of_valence_states_at_300_K_per_cm3": 3.3e+21, "valence_top_at": "Γ", "distance_to_the_next_valence_band_eV": 0.0}, "structure": {"cell": {"a": 6.19, "c": 8.139}, "sites": [["Cs", "1a", 0, 0, 0], ["Cs", "2d", "1/3", "2/3", 0.3463], ["Na", "1b", 0, 0, 0.5], ["Zn", "2d", "1/3", "2/3", 0.7722], ["F", "2d", "1/3", "2/3", 0.0001], ["F", "6i", 0.1704, 0.8296, 0.6757]], "relaxed_in": "r²SCAN", "starting_structure": "a calculated one from the Alexandria database"}, "ground_state": {"method": "r²SCAN", "program": "dft", "energy_above_hull_meV_per_atom": 39, "magnetic_order": "none"}, "notes_on_the_results": {"notes": ["Two bands meet at the valence top, to within 5 meV.", "A check of the slopes at some points suggests that the interpolation makes the holes about 9% too heavy."]}, "run_times": {"this_property": ["r²SCAN single point with band energies, 2 runs (14 atoms, 36 k-points): 14 s (bands at 31 k-points) and 16 s (bands at 43 k-points) on 4 vCPUs (Intel Xeon).", "r²SCAN single point with band energies, 3 runs (14 atoms, 36 k-points): from 6 s (bands at 121 k-points) to 23 s (bands at 320 k-points) on 16 vCPUs, summing to 49 s.", "BoltzTraP2, band interpolation and Boltzmann transport (14 atoms, 9 bands, 171 irreducible k-points): 4 s on 4 vCPUs (AMD EPYC).", "Together these used 15 vCPU-minutes."]}}